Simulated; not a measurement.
{"capacitor": "A film of polar (Pca2₁) Hf₀.₅Zr₀.₅O₂ (001), 8 cation planes thick, at the polar bulk's lattice, between Ti-ended TiN(111) electrodes, with 1/6 O removed for each outermost cation at the top face", "model": "It's a periodic stack at 0 K, which starts as one domain with abrupt, coherent interfaces, though the search may move their outermost anions. One slab of the electrode joins the film's top to the next image's bottom, which shorts the capacitor. The cell's area is 79.2 Å², each plane has 6 of the film's cations, and the electrodes are strained onto it. The alloy is one ordered arrangement, with the same composition in every layer, so its gap can differ from a random alloy's. Unless a change is named, the film starts stoichiometric, with each face ending in half of a plane of O, one for each outermost cation. Polarisation is counted from the cubic fluorite's, with every O kept between its two planes of cations.", "method": "Plane-wave PAW DFT in VASP 6.6.1 at 520 eV, with 2 irreducible k-points, Gaussian smearing of 0.15 eV and no spin. For each face the learned potential PET-MAD proposed structures, from a basin-hopping search of the registry and the outermost atoms' places, at one orientation of the electrode. Where it found several low ones, they were ranked by three DFT steps each, in a film of 6 cation planes whose middle was held as in the bulk. The whole stack's atoms and its third cell vector were then relaxed in r²SCAN+rVV10, with PET-MAD proposing the steps. Every other method is a single point on that structure. A barrier is the distance from the Fermi level to the film's band edge, extrapolated to its outermost cations along the straight line of the electrostatic potential at its middle's atoms, whose slope is the field. In a polar (001) fluorite that line is fitted with a tail from each face, which falls to 31% a plane, so its field is the one that the middle would have without the faces' distortions. r²SCAN+rVV10's edges are those of a crystal that repeats the film's middle, on a Γ-centred mesh and without spin–orbit coupling. Each other method's edges are those, moved by its difference from r²SCAN+rVV10 in the bulk. r²SCAN+rVV10, PBEsol, LDA and RPBE, whose gaps are too small, are each self-consistent in the whole stack, as is TASK, whose gap is wider. The values with HSE06's edges keep r²SCAN+rVV10's potential and Fermi level in the stack. The polarisation is the Berry phase of the crystal that repeats the middle, and the displacement field adds the electrons' response to the film's field, by PBEsol's optical permittivity. A layer's offset is null where it lacks a fifth or more of the bulk's anions. A contact is a pair within 1.2 times the sum of its covalent radii, and isn't a bond where anions lie between two metals.", "known_errors": "These ideal interfaces miss our marks against measured ones, which are rough, oxidised and full of defects. Our 52 barriers with HSE06's edges are a mean of 0.6 eV (28%) off, counting three that we couldn't calculate as wholly wrong, and their changes between electrodes 0.47 eV (94%), with 71% of signs right. In GaN the Fermi level always came out too near the valence band, by up to 1.2 eV. In our own tests, HSE06 in the whole stack differed from its edges alone by a mean of 0.15 eV, and by up to 0.7 (25%). An electrode twice as thick moved two stacks' barriers by up to 0.07 eV (3%), and Quantum ESPRESSO matched VASP's PBEsol barriers to a mean of 0.01 eV (under 1%). The barriers' changes on switching also miss our mark. Eight are a mean of 0.7 eV (130%) from measured ones, which is worse than guessing no change. SrRuO₃'s screening length on BaTiO₃ is 2.1 and 3.4 times two measured ones. An electrode twice as thick moved two stacks' changes by 0.05 eV (14 and 10%). The four built-in voltages that we checked against measurements were a mean of 1.3 V (about 190%) off, and two had the wrong sign. These energies have no measured values to be checked against. Faces of nearly the same energy can have very different barriers, and the search can miss a lower one. Between HfO₂, Hf₀.₅Zr₀.₅O₂ and ZrO₂ on one electrode, beyond the usual shift between those films, 30% of the barriers differed by over 0.25 eV (14% of their mean), and the worst by 2.5 eV, which can reverse the change on switching. So such a difference may come from the face that was found, and not from the film or electrode.", "numerical_checks": {"polarised_upwards": "The relaxation took 14 DFT points, and left a largest force of 0.032 eV/Å. With the faces' tails fitted, r²SCAN+rVV10's voltage across the film, as the top's barrier less the bottom's, is -0.52 V, where a plain line gives -0.56. A single point with spin ended with moments of up to 0.27 µB, on Ti, and an energy 0.050 eV a cell lower. A finer k-mesh moves PBEsol's barriers by up to 0.007 eV (0.2% of its gap), and the voltage across the film from -0.388 to -0.379 V (by 2%). Spin moves r²SCAN+rVV10's barriers by up to 0.066 eV (1.4% of its gap), and the voltage across the film from -0.522 to -0.451 V (by 14%).", "polarised_downwards": "The relaxation took 20 DFT points, and left a largest force of 0.020 eV/Å. With the faces' tails fitted, r²SCAN+rVV10's voltage across the film, as the top's barrier less the bottom's, is 0.52 V, where a plain line gives 0.31. A single point with spin ended with moments of up to 0.30 µB, on Ti, and an energy 0.148 eV a cell lower. A finer k-mesh moves PBEsol's barriers by up to 0.010 eV (0.2% of its gap), and the voltage across the film from 0.448 to 0.456 V (by 2%). Spin moves r²SCAN+rVV10's barriers by up to 0.047 eV (1.0% of its gap), and the voltage across the film from 0.524 to 0.479 V (by 8%)."}, "doubts": ["Some of these results are doubtful; see the notes after them."], "the_film's_bulk": {"lattice": "stress-free", "atoms_in_its_cell": 12, "that_cell's_r²SCAN+rVV10_edges_A": [5.245, 5.035, 5.057], "angles_deg": [90.0, 90.0, 90.0], "gaps_eV": {"r²SCAN+rVV10": 4.59, "PBEsol": 4.03, "LDA": 3.97, "RPBE": 4.14, "TASK": 5.33, "HSE06": 5.75}, "the_polar_phase's_r²SCAN+rVV10_polarisation_across_the_film_uC_per_cm2": 54.7, "its_PBEsol_optical_permittivity": 5.22}, "the_electrodes": {"crystal": "rock-salt TiN", "face": "Ti-ended TiN(111)", "r²SCAN+rVV10_bulk_a_b_c_A": [4.222, 4.222, 4.222], "principal_strains_to_fit_the_film_percent": [1.4, 1.2], "atomic_planes": 7, "atoms_in_its_first_plane": {"Ti": 10}}, "on_switching": {"about": "Each polarity has its own lowest interfaces, so these include any change in their bonding or registry, which a real electrode may not follow. The effective screening length is ε₀ times the barrier's change over the displacement field's, and is negative where that bonding outweighs the imperfect screening."}, "what_the_change_does": {"about": "These are against the same capacitor with no change. The changed face was searched afresh, so they include any change in its reconstruction or registry, which can outweigh a small change's own effect. The O goes to O₂ at 0 K, with no zero-point energy or correction of the molecule's binding.", "without_the_change": "It stays polar, with 90% of the bulk's polarisation across its middle, though at a face it became distorted.", "polarised_upwards": {"outcome": "It stays polar, with 89% of the bulk's polarisation across its middle."}, "polarised_downwards": {"outcome": "It stays polar, with 92% of the bulk's polarisation across its middle, though at a face it became distorted.", "shift_of_the_top's_electron_barrier_eV": {"r²SCAN+rVV10": -0.03, "PBEsol": -0.03, "LDA": -0.04, "RPBE": -0.03, "TASK": -0.04, "the_methods_agree_in_sign": "too close to tell"}, "energy_of_the_change_eV_for_each_atom_removed": {"r²SCAN+rVV10": 6.0, "PBEsol": 5.53, "LDA": 6.02, "RPBE": 4.98, "the_methods_agree_in_sign": "yes", "PBEsol_on_a_finer_k-mesh": 5.51, "r²SCAN+rVV10_with_spin": 5.96}}}, "polarised_upwards": {"outcome": "It stays polar, with 89% of the bulk's polarisation across its middle.", "between_the_outermost_cation_planes_A": 17.53, "barriers_at_the_bottom_and_top_eV": {"HSE06's edges on r²SCAN+rVV10's line-up": {"for_electrons": [1.25, 0.73], "for_holes": [4.5, 5.02]}, "r²SCAN+rVV10": {"for_electrons": [0.83, 0.3], "for_holes": [3.76, 4.28]}, "PBEsol": {"for_electrons": [0.68, 0.29], "for_holes": [3.34, 3.73]}, "LDA": {"for_electrons": [0.65, 0.28], "for_holes": [3.31, 3.68]}, "RPBE": {"for_electrons": [0.72, 0.27], "for_holes": [3.41, 3.86]}, "TASK": {"for_electrons": [1.04, 0.32], "for_holes": [4.28, 5.0]}, "PBEsol_on_a_finer_k-mesh": {"for_electrons": [0.67, 0.29], "for_holes": [3.35, 3.73]}, "r²SCAN+rVV10_with_spin": {"for_electrons": [0.76, 0.31], "for_holes": [3.83, 4.28]}}, "r²SCAN+rVV10_in_the_middle": {"upward_polarisation_of_its_structure_at_no_field_uC_per_cm2": 48.6, "upward_displacement_field_uC_per_cm2": 47.2, "strain_across_the_film_percent": 0.2}, "r²SCAN+rVV10_cation_planes_from_the_bottom": {"height_A": [0.0, 2.49, 5.03, 7.56, 10.09, 12.63, 15.18, 17.53], "cations'_offset_above_their_layer's_anions_A": [null, 0.25, 0.26, 0.26, 0.26, 0.25, 0.24, null], "that_offset_in_the_bulk_A": [0.29, 0.29, 0.29, 0.29, 0.29, 0.29, 0.29, 0.29], "states_at_the_Fermi_level_per_eV_and_cation": [0.22, 0.013, 0.0022, 0.0006, 0.0023, 0.024, 0.11, 0.38], "nearest_phase_of_each_pair_of_neighbouring_layers": ["polar upwards", "polar upwards", "polar upwards", "polar upwards", "polar upwards", "polar upwards", "polar upwards, but distorted"], "cations'_mean_Bader_charge_e": [2.19, 2.67, 2.67, 2.67, 2.67, 2.66, 2.63, 1.75]}, "r²SCAN+rVV10_interfaces": {"bottom": {"outermost_cations_to_the_electrode's_first_plane_A": 2.77, "that_plane's_buckling_A": 0.17, "outermost_non-metals'_heights_beyond_those_cations_A": {"O": [1.38, 1.43, 1.48, 1.49, 1.64, 1.66]}, "contacts_from_the_film_to_the_electrode": [{"pair": "O–Ti", "per_nm2": 22.7, "shortest_and_mean_A": [2.06, 2.16]}, {"pair": "Zr–Ti", "per_nm2": 13.9, "shortest_and_mean_A": [2.89, 3.46]}, {"pair": "Hf–Ti", "per_nm2": 12.6, "shortest_and_mean_A": [2.92, 3.39]}], "Bader_charge_of_the_electrode's_nearer_half_e_per_nm2": 6.06, "outermost_non-metals'_mean_Bader_charges_e": {"O": -1.4}, "search": "PET-MAD relaxed 192 structures, and DFT tried 4. In J/m² over the chosen one they had 0.05, 0.00, 0.08, 0.08 in r²SCAN+rVV10, roughly, and -0.01, 0.00, 0.02, 0.09 on PET-MAD."}, "top": {"outermost_cations_to_the_electrode's_first_plane_A": 2.54, "that_plane's_buckling_A": 0.29, "outermost_non-metals'_heights_beyond_those_cations_A": {"O": [1.18, 1.26, 1.27, 1.29, 1.44]}, "contacts_from_the_film_to_the_electrode": [{"pair": "O–Ti", "per_nm2": 18.9, "shortest_and_mean_A": [2.05, 2.14]}, {"pair": "Zr–Ti", "per_nm2": 15.1, "shortest_and_mean_A": [2.78, 3.3]}, {"pair": "Hf–Ti", "per_nm2": 12.6, "shortest_and_mean_A": [2.84, 3.23]}], "the_film_is_reconstructed_here": "Its atoms under the outermost cations lie up to 0.7 Å from the bulk's sites.", "Bader_charge_of_the_electrode's_nearer_half_e_per_nm2": 5.0, "outermost_non-metals'_mean_Bader_charges_e": {"O": -1.44}, "search": "PET-MAD relaxed 192 structures, and DFT tried 4. In J/m² over the chosen one they had 0.00, 0.00, 0.00, 0.02 in r²SCAN+rVV10, roughly, and -0.01, 0.00, 0.00, 0.01 on PET-MAD."}}, "r²SCAN+rVV10_structure": {"formula": "O95Hf24Zr24Ti40N30", "cell_A": [[5.245, 0.0, 0.0], [0.005, 15.105, 0.0], [-1.654, -5.644, 29.947]], "only_these_atoms_are_printed": "those from 0.7 Å inside the outermost cations' planes to 3.7 Å outside", "atoms_x_y_z_A": "Ti 3.42 11.98 -2.86; Ti 0.83 10.49 -2.83; Ti 0.77 13.54 -2.83; Ti 3.30 15.03 -2.76; Ti 0.78 4.49 -2.76; Ti 3.43 2.90 -2.75; Ti 0.69 1.45 -2.73; Ti 3.33 9.01 -2.72; Ti 3.39 5.96 -2.72; Ti 0.78 7.48 -2.70; O 1.71 12.04 -1.66; O 4.34 10.59 -1.64; O 1.47 14.97 -1.49; O 4.24 1.29 -1.48; O 4.13 13.54 -1.43; O 1.49 9.07 -1.38; Hf 5.12 14.98 -0.06; Zr 2.58 2.41 -0.03; Zr 2.56 7.48 -0.03; Hf 5.20 4.90 0.00; Hf 5.23 9.84 0.04; Zr 2.64 12.51 0.08; Hf 5.16 7.04 17.42; Hf 5.04 2.48 17.50; Zr 2.42 14.92 17.50; Zr 2.56 10.19 17.52; Hf 5.12 12.33 17.55; Zr 2.25 4.78 17.69; O 3.51 6.44 18.71; O 0.89 10.86 18.79; O 0.80 13.89 18.80; O 3.50 3.28 18.82; O 0.80 8.00 18.97; Ti 4.55 4.84 19.88; Ti 1.83 12.42 19.99; Ti 1.73 6.39 20.03; Ti 4.37 10.89 20.05; Ti 1.78 3.29 20.06; Ti 4.41 13.95 20.10; Ti 1.67 0.23 20.15; Ti 4.28 1.86 20.16; Ti 1.67 9.44 20.16; Ti 4.32 7.85 20.16; N 2.66 4.84 21.16; N 5.24 6.36 21.18; N 0.00 3.33 21.20; N 0.01 12.42 21.20; N 2.58 1.79 21.22; N 2.62 10.92 21.22; N 2.58 7.90 21.22"}}, "polarised_downwards": {"outcome": "It stays polar, with 92% of the bulk's polarisation across its middle, though at a face it became distorted.", "between_the_outermost_cation_planes_A": 17.44, "barriers_at_the_bottom_and_top_eV": {"HSE06's edges on r²SCAN+rVV10's line-up": {"for_electrons": [0.8, 1.32], "for_holes": [4.94, 4.41]}, "r²SCAN+rVV10": {"for_electrons": [0.37, 0.9], "for_holes": [4.2, 3.68]}, "PBEsol": {"for_electrons": [0.3, 0.75], "for_holes": [3.71, 3.26]}, "LDA": {"for_electrons": [0.29, 0.72], "for_holes": [3.67, 3.23]}, "RPBE": {"for_electrons": [0.31, 0.79], "for_holes": [3.81, 3.33]}, "TASK": {"for_electrons": [0.49, 1.1], "for_holes": [4.82, 4.2]}, "PBEsol_on_a_finer_k-mesh": {"for_electrons": [0.3, 0.76], "for_holes": [3.7, 3.25]}, "r²SCAN+rVV10_with_spin": {"for_electrons": [0.37, 0.85], "for_holes": [4.2, 3.73]}}, "upward_field_in_the_film_MV_per_cm": {"r²SCAN+rVV10": 3.0, "PBEsol": 2.6, "LDA": 2.5, "RPBE": 2.7, "TASK": 3.5}, "r²SCAN+rVV10_in_the_middle": {"upward_polarisation_of_its_structure_at_no_field_uC_per_cm2": -50.1, "upward_displacement_field_uC_per_cm2": -48.7, "strain_across_the_film_percent": 0.2}, "r²SCAN+rVV10_cation_planes_from_the_bottom": {"height_A": [0.0, 2.31, 4.82, 7.36, 9.89, 12.42, 14.95, 17.44], "cations'_offset_above_their_layer's_anions_A": [null, -0.18, -0.26, -0.26, -0.27, -0.27, -0.26, null], "that_offset_in_the_bulk_A": [-0.29, -0.29, -0.29, -0.29, -0.29, -0.29, -0.29, -0.29], "states_at_the_Fermi_level_per_eV_and_cation": [0.34, 0.066, 0.017, 0.0014, 0.00042, 0.0025, 0.017, 0.26], "nearest_phase_of_each_pair_of_neighbouring_layers": ["distorted", "polar downwards", "polar downwards", "polar downwards", "polar downwards", "polar downwards", "polar downwards"], "cations'_mean_Bader_charge_e": [1.96, 2.54, 2.63, 2.67, 2.67, 2.67, 2.67, 2.11]}, "r²SCAN+rVV10_interfaces": {"bottom": {"outermost_cations_to_the_electrode's_first_plane_A": 2.63, "that_plane's_buckling_A": 0.19, "outermost_non-metals'_heights_beyond_those_cations_A": {"O": [1.25, 1.26, 1.27, 1.27, 1.43, 1.54]}, "contacts_from_the_film_to_the_electrode": [{"pair": "O–Ti", "per_nm2": 22.7, "shortest_and_mean_A": [2.08, 2.19]}, {"pair": "Hf–Ti", "per_nm2": 12.6, "shortest_and_mean_A": [2.87, 3.27]}, {"pair": "Zr–Ti", "per_nm2": 13.9, "shortest_and_mean_A": [2.89, 3.37]}], "the_film_is_reconstructed_here": "Its atoms under the outermost cations lie up to 0.9 Å from the bulk's sites.", "Bader_charge_of_the_electrode's_nearer_half_e_per_nm2": 5.86, "outermost_non-metals'_mean_Bader_charges_e": {"O": -1.41}, "search": "PET-MAD relaxed 192 structures, and DFT tried 4. In J/m² over the chosen one they had 0.00, 0.08, 0.08, 0.11 in r²SCAN+rVV10, roughly, and 0.00, 0.01, 0.04, 0.08 on PET-MAD."}, "top": {"outermost_cations_to_the_electrode's_first_plane_A": 2.75, "that_plane's_buckling_A": 0.16, "outermost_non-metals'_heights_beyond_those_cations_A": {"O": [1.39, 1.4, 1.48, 1.48, 1.63]}, "contacts_from_the_film_to_the_electrode": [{"pair": "O–Ti", "per_nm2": 18.9, "shortest_and_mean_A": [2.05, 2.16]}, {"pair": "Hf–Ti", "per_nm2": 12.6, "shortest_and_mean_A": [2.9, 3.4]}, {"pair": "Zr–Ti", "per_nm2": 13.9, "shortest_and_mean_A": [2.91, 3.43]}], "Bader_charge_of_the_electrode's_nearer_half_e_per_nm2": 5.1, "outermost_non-metals'_mean_Bader_charges_e": {"O": -1.42}, "search": "PET-MAD relaxed 192 structures, and DFT tried 4. In J/m² over the chosen one they had 0.05, 0.00, 0.00, 0.00 in r²SCAN+rVV10, roughly, and -0.01, -0.00, 0.00, 0.00 on PET-MAD."}}, "r²SCAN+rVV10_structure": {"formula": "O95Hf24Zr24Ti40N30", "cell_A": [[5.245, 0.0, 0.0], [0.005, 15.105, 0.0], [0.919, 7.491, 29.902]], "only_these_atoms_are_printed": "those from 0.7 Å inside the outermost cations' planes to 3.7 Å outside", "atoms_x_y_z_A": "N 0.03 11.92 -3.70; N 2.73 7.37 -3.70; N 0.06 8.89 -3.69; Ti 3.60 14.98 -2.72; Ti 0.93 1.36 -2.69; Ti 3.53 2.89 -2.67; Ti 0.96 13.44 -2.66; Ti 0.97 7.40 -2.65; Ti 3.61 5.83 -2.64; Ti 0.90 4.41 -2.60; Ti 3.47 11.92 -2.58; Ti 3.57 8.86 -2.57; Ti 0.93 10.40 -2.53; O 1.83 14.97 -1.54; O 4.41 1.37 -1.43; O 4.30 13.63 -1.27; O 1.73 2.96 -1.27; O 1.75 11.94 -1.26; O 4.38 4.20 -1.25; Zr 2.59 4.85 -0.13; Zr 2.58 9.95 -0.03; Hf 0.03 12.29 -0.02; Hf 0.05 2.60 -0.01; Hf 5.19 7.59 0.02; Zr 2.93 14.87 0.18; O 1.71 8.99 16.74; Hf 5.22 4.96 17.35; Hf 5.24 9.95 17.43; Zr 2.58 2.28 17.43; Zr 2.61 12.46 17.45; Hf 5.23 15.06 17.46; Zr 2.73 7.39 17.49; O 3.76 5.86 18.83; O 1.07 1.37 18.84; O 1.12 7.25 18.91; O 3.62 8.76 18.92; O 0.88 4.35 19.07; Ti 1.83 14.90 20.11; Ti 4.46 13.37 20.14; Ti 1.90 8.88 20.16; Ti 4.52 1.28 20.16; Ti 4.58 7.32 20.17; Ti 4.42 10.32 20.18; Ti 1.82 11.91 20.20; Ti 1.83 5.82 20.23; Ti 1.80 2.77 20.23; Ti 4.46 4.34 20.27"}}, "notes_on_the_results": {"doubts": ["With the film polarised upwards, in r²SCAN+rVV10 a band edge at a face is within 0.3 eV of the Fermi level or past it, so carriers may spill into the film and screen it more than they would with the true gap.", "With the film polarised upwards, the top face's electron barrier hardly rises from PBEsol to r²SCAN+rVV10, though the gap does, so electrons in the film probably pin it, and its value with HSE06's edges may be too high."]}, "run_times": ["r²SCAN+rVV10 relaxation of the film's bulk crystal in VASP (12 atoms): 974 s on 32 vCPUs (AMD EPYC).", "r²SCAN+rVV10, PBEsol, LDA, RPBE, TASK band edges of the film's bulk crystal in VASP (12 atoms): 110 s on 32 vCPUs (AMD EPYC).", "HSE06 band edges of the film's bulk crystal in VASP (12 atoms): 2,856 s on 32 vCPUs (AMD EPYC).", "r²SCAN+rVV10 Berry phases and PBEsol optical permittivity of the film's bulk crystal in VASP (12 atoms): 1,084 s on 32 vCPUs (AMD EPYC).", "r²SCAN+rVV10 relaxation of an electrode's bulk crystal in VASP (8 atoms): 752 s on 16 vCPUs (AMD EPYC).", "r²SCAN+rVV10 relaxation and single points of a molecule in VASP (2 atoms): 313 s on 16 vCPUs (AMD EPYC).", "search for an interface's structure with the learned potential PET-MAD, 4 runs (141 to 142 atoms): 685 to 835 s each on 32 vCPUs (AMD EPYC).", "first relaxation of a capacitor with the learned potential PET-MAD, 18 runs (177 to 214 atoms): 17 to 47 s each on 8 vCPUs (AMD EPYC, Intel Xeon).", "r²SCAN+rVV10 relaxation of a capacitor in VASP, with steps from PET-MAD, 22 runs (177 to 214 atoms): 2,645 to 10,356 s each on 32 vCPUs (AMD EPYC, Intel Xeon).", "r²SCAN+rVV10 single point of a capacitor in VASP, with Bader charges by critic2, 3 runs (213 to 214 atoms): 2,027 to 2,751 s each on 32 vCPUs (AMD EPYC, Intel Xeon).", "PBEsol, LDA, RPBE single points of a capacitor in VASP, 3 runs (213 to 214 atoms): 2,857 to 3,657 s each on 32 vCPUs (AMD EPYC, Intel Xeon).", "PBEsol single point of a capacitor in VASP, 3 runs (213 to 214 atoms): 2,359 to 3,536 s each on 32 vCPUs (AMD EPYC).", "r²SCAN+rVV10 single point of a capacitor with spin in VASP, 3 runs (213 to 214 atoms): 5,028 to 5,934 s each on 32 vCPUs (AMD EPYC).", "TASK single point of a capacitor in VASP, 3 runs (213 to 214 atoms): 1,863 to 2,657 s each on 32 vCPUs (AMD EPYC, Intel Xeon).", "r²SCAN+rVV10 band edges and Berry phase of a crystal that repeats the film's middle in VASP, 3 runs (12 atoms): 80 to 104 s each on 32 vCPUs (AMD EPYC)."]}